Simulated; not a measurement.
{"formula": "Pb3(PO4)2", "space_group": "R-3m", "property": "relaxed structure and formation energy", "method": {"name": "r²SCAN+rVV10", "program": "dft", "known_error": "On layered crystals in our tests, it missed measured formation enthalpies by 0.08 eV per atom and volumes by 1.9% on average. Its competing phases and elements may have used any of our builds. Put on one zero, their energies agreed within 0.13 meV per atom in nine of ten, but about one magnetic run in fifty ended in another state."}, "notes": ["A learned potential took the relaxation's first steps, and DFT finished it. No distortion of lower symmetry was looked for, except any that an order of spins or orbitals brings, so the crystal may be unstable against one.", "The values with spin–orbit coupling rest on a further run, with no atom moved. All the others leave it out. In our tests on four compounds of Pb, formation energies lay 0.12 eV per atom below measured enthalpies on average without the coupling, and 0.03 below with it.", "The hull is built from a list of measured and predicted phases of these elements, in the same method. Most of those were relaxed by a learned potential and then loosely by DFT, which in a few left the potential's cell as it was.", "Without spin–orbit coupling, which lowers free atoms of Tl, Pb, Bi and Po, the cohesive energy is too high.", "A label such as Pb1 counts that element's sites, in the structure's order.", "The formation energy is relative to fcc Pb, black P (measured enthalpies usually start from red P or else from white P, which lies higher) and O₂ molecules.", "The gap in r²SCAN+rVV10 is typically 20 to 30% too narrow, by our tests.", "With spin–orbit coupling a gap in r²SCAN+rVV10 is usually too narrow, so it needn't be nearer the real one than the gap without."], "caution": "Some of these results are doubtful; see the notes after them.", "values": {"formation_energy_eV_per_atom": -2.105, "energy_above_hull_meV_per_atom": 5, "cohesive_energy_eV_per_atom": 5.12, "band_gap_eV": 3.81, "gap_is_direct": false, "least_direct_gap_eV": 4.0, "density_g_per_cm3": 7.78, "volume_Å3_per_atom": 13.32, "magnetic_order": "none", "formation_energy_with_spin_orbit_eV_per_atom": -2.021, "band_gap_with_spin_orbit_eV": 3.35, "least_direct_gap_with_spin_orbit_eV": 3.53, "dimensions_of_bonding": 3, "is_polar": false, "nearest_neighbours_Å": {"P–O": 1.54, "Pb–O": 2.36}, "neighbours": {"Pb1": "6 O at 2.59 Å", "Pb2": "10 O (1 at 2.36, 6 at 2.78 and 3 at 2.86 Å)", "P": "4 O (1 at 1.54 and 3 at 1.55 Å)", "O1": "1 P at 1.54 Å and 1 Pb at 2.36 Å (P–O–Pb 180°)", "O2": "1 P at 1.55 Å and 4 Pb (1 at 2.59, 2 at 2.78 and 1 at 2.86 Å)"}, "shortest_distances_of_other_pairs_Å": {"Pb–Pb": 3.62}, "lowest_mixture_of_other_formulas": [{"formula": "Pb10O(PO4)6", "space_group": "P3", "share_of_atoms": 0.788, "formation_energy_eV_per_atom": -2.064, "structure_is_from": "the Materials Project"}, {"formula": "Pb2P2O7", "space_group": "P-1", "share_of_atoms": 0.211, "formation_energy_eV_per_atom": -2.182, "structure_is_from": "the Materials Project"}], "energy_above_that_mixture_meV_per_atom": -16}, "measured": ["Measured on Pb3(PO4)2 (low-temperature monoclinic, C2/c): density 7.43 g/cm³ (single crystal, X-ray density).", "Measured on Pb3(PO4)2 (C2/c): density 7.45 g/cm³.", "Measured on Pb3(PO4)2 (low-temperature monoclinic, C2/c): density 7.38 g/cm³ (single crystal, directly measured density).", "Measured on Pb3(PO4)2 (C2/c): formation enthalpy -620.3 kcal/mol (single crystal, 298 K).", "Measured on Pb3(PO4)2 (C2/c): formation enthalpy -620.3 kcal/mol, or -2.069 eV/atom (single crystal, 298 K).", "Measured on P2Pb3O8 (C2/c): volume 15.05 Å³/atom (diffraction).", "Measured on P2Pb3O8 (C2/c): volume 13.90 Å³/atom (298 K, diffraction)."], "structure": {"cell": {"a": 5.454, "c": 20.163}, "sites": [["Pb", "3a", 0, 0, 0], ["Pb", "6c", 0, 0, 0.2111], ["P", "6c", 0, 0, 0.4042], ["O", "6c", 0, 0, 0.3279], ["O", "18h", 0.1542, 0.8458, 0.5698]], "relaxed_in": "r²SCAN+rVV10", "before_relaxation": {"source": "a calculated one from the Materials Project", "space_group": "R-3m", "cell": {"a": 5.564, "c": 20.531}, "sites": [["Pb", "3a", 0, 0, 0], ["Pb", "6c", 0, 0, 0.2134], ["P", "6c", 0, 0, 0.4033], ["O", "6c", 0, 0, 0.3279], ["O", "18h", 0.1528, 0.8472, 0.571]]}}, "notes_on_the_results": {"notes": ["Through its 6 O, Pb1 shares faces with 2 Pb, edges with 6 Pb, and corners with 6 P. Through its 10 O, Pb2 shares faces with 4 Pb, edges with 3 Pb and 3 P, and corners with 6 Pb and 4 P. Through its 4 O, P shares edges with 3 Pb, and corners with 7 Pb.", "The strongest bonds, judged by their lengths, form layers, but the longer bonds between those add up to enough for the network to count as three-dimensional. They wouldn't if all were about 0.1 Å longer, so calling it three-dimensional says little about how firmly the layers hold.", "The crystal lies 5 meV per atom above another structure of this formula, a measured one (COD 2102242) in space group C2/c. That structure has a formation energy of −2.110 eV per atom and 13.7 Å³ per atom, and is listed with 26 atoms in its primitive cell. On its own mesh of k-points, that structure's gap is 4.1 eV in r²SCAN+rVV10.", "The relaxed crystal is itself among the listed phases, one from the Materials Project, and the Materials Project or the COD lists a sample in its space group.", "No moments survive from a start with parallel spins.", "The band gap is indirect, from a point near k = (0.14, 0.43, 1) to a point near k = (0, 0.41, 0.21). The least direct gap lies at a point near k = (0, 0.46, 0.52). Here k is in the reciprocal axes of the conventional cell."]}, "run_times": {"relaxation_and_ground_state": ["The learned potential PET-MAD, first guess at the structure, which DFT may not use (13 atoms): 16 s on 4 vCPUs (Intel Xeon).", "r²SCAN+rVV10 single point, 2 runs (13 atoms): 5 s (49 k-points) and 12 s (108 k-points, spin-polarised) on 4 vCPUs (AMD EPYC).", "r²SCAN+rVV10 relaxation, 2 runs (13 atoms): 7 s (245 k-points, 2 steps) and 9 s (108 k-points, 8 steps) on 16 vCPUs (AMD EPYC).", "r²SCAN+rVV10 single point with band energies, 4 runs (13 atoms, 108 k-points): from 8 s (bands at 15 k-points) to 15 s (bands at 52 k-points) on 4 vCPUs (AMD EPYC), summing to 47 s.", "r²SCAN+rVV10+SOC single point with band energies, 2 runs (13 atoms, 49 k-points): 8 s (bands at 12 k-points) and 11 s (with a search for the band edges over many further k-points) on 16 vCPUs (AMD EPYC).", "Together these used 15 vCPU-minutes."]}}